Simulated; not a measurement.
{"formula": "MgRhF6", "space_group": "P312", "property": "relaxed structure and formation energy", "method": {"name": "r²SCAN", "program": "dft", "known_error": "On oxides and halides in our tests, it missed measured formation enthalpies by 0.07 eV per atom and volumes by 1% on average. Its competing phases and elements may have used any of our builds. Put on one zero, their energies agreed within 0.13 meV per atom in nine of ten, but about one magnetic run in fifty ended in another state."}, "notes": ["A learned potential took the relaxation's first steps, and DFT finished it. No distortion of lower symmetry was looked for, except any that an order of spins or orbitals brings, so the crystal may be unstable against one.", "The hull is built from a list of measured and predicted phases of these elements, in the same method. Most of those were relaxed by a learned potential and then loosely by DFT, which in a few left the potential's cell as it was.", "In our tests the cohesive energies of 22 transition metals missed by 0.4 eV per atom on average, and a compound carries its elements' errors in proportion.", "The formation energy is relative to hcp Mg, fcc Rh and F₂ molecules.", "Its gap is called direct or indirect in the zone of the magnetic cell, which is twice as large as the crystal's primitive cell and folds its bands.", "The calculation leaves out spin–orbit coupling, which is strong on Rh, and can change or remove the moments, and with them the order and any gap.", "r²SCAN can choose the wrong magnetic order, or give one to a crystal that really has none."], "caution": "Some of these results are doubtful; see the notes after them.", "values": {"formation_energy_eV_per_atom": -2.497, "energy_above_hull_meV_per_atom": 15, "cohesive_energy_eV_per_atom": 4.05, "band_gap_eV": 0.4, "gap_is_direct": false, "least_direct_gap_eV": 0.48, "density_g_per_cm3": 4.31, "volume_Å3_per_atom": 11.61, "magnetic_order": "antiferromagnetic", "kind_of_order_is_decided_in_this_method": true, "net_moment_μB_per_formula_unit": 0.0, "dimensions_of_bonding": 3, "is_polar": false, "nearest_neighbours_Å": {"Rh–F": 1.92, "Mg–F": 2.0}, "neighbours": {"Mg": "6 F at 2.00 Å [MgF₆ octahedron]", "Rh": "6 F at 1.92 Å [RhF₆ octahedron]", "F": "1 Rh at 1.92 Å and 1 Mg at 2.00 Å"}, "shortest_distances_of_other_pairs_Å": {"Mg–Rh": 3.61}, "lowest_mixture_of_other_formulas": [{"formula": "MgRh2F12", "space_group": "P-1", "share_of_atoms": 0.469, "formation_energy_eV_per_atom": -2.011, "structure_is_from": "our own calculations"}, {"formula": "MgF2", "space_group": "P4_2/mnm", "share_of_atoms": 0.281, "formation_energy_eV_per_atom": -3.835, "structure_is_from": "the Materials Project"}, {"formula": "RhF3", "space_group": "R-3c", "share_of_atoms": 0.25, "formation_energy_eV_per_atom": -1.811, "structure_is_from": "the Materials Project"}], "energy_above_that_mixture_meV_per_atom": -23}, "structure": {"cell": {"a": 4.826, "c": 4.605}, "sites": [["Mg", "1a", 0, 0, 0], ["Rh", "1d", "1/3", "2/3", 0.5], ["F", "6l", 0.0154, 0.344, 0.2537]], "relaxed_in": "r²SCAN", "before_relaxation": {"source": "a calculated one from the Alexandria database", "space_group": "P312", "cell": {"a": 4.937, "c": 4.662}, "sites": [["Mg", "1a", 0, 0, 0], ["Rh", "1d", "1/3", "2/3", 0.5], ["F", "6l", 0.0181, 0.3431, 0.2535]]}}, "notes_on_the_results": {"notes": ["Through its 6 F, Mg shares corners with 6 Rh. Through its 6 F, Rh shares corners with 6 Mg.", "The crystal lies 15 meV per atom above another structure of this formula, one from the Materials Project in space group R-3. That structure has a formation energy of −2.512 eV per atom and 12.1 Å³ per atom, and is listed with 8 atoms in its primitive cell. On its own mesh of k-points, that structure's gap is 0.3 eV in r²SCAN (a full calculation may find another magnetic order, and a gap that differs by about 1 eV). The Materials Project or the COD lists a sample in that space group.", "Without a U, the gap in r²SCAN of a compound with moments on an open d shell can be several times too narrow."]}, "run_times": {"relaxation_and_ground_state": ["The learned potential PET-MAD, first guess at the structure, which DFT may not use (8 atoms): 14 s on 4 vCPUs (AMD EPYC).", "r²SCAN single point, 7 runs: from 5 s (8 atoms, 150 k-points, light settings) to 16 s (8 atoms, 8×8×8 k-mesh, spin-polarised) on 4 vCPUs (AMD EPYC), summing to 63 s.", "r²SCAN single point, 5 runs (spin-polarised): from 8 s (16 atoms, 96 k-points, light settings) to 12 s (32 atoms, 48 k-points, light settings) on 16 vCPUs (AMD EPYC), summing to 50 s.", "r²SCAN relaxation (8 atoms, 252 k-points, spin-polarised, 5 steps): 12 s on 16 vCPUs (AMD EPYC).", "r²SCAN single point with band energies, 2 runs (16 atoms, 256 k-points, spin-polarised): 10 s (bands at 22 k-points) and 17 s (bands at 98 k-points) on 16 vCPUs (AMD EPYC).", "Together these used 29 vCPU-minutes."]}}